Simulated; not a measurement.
{"formula": "Sc3Cu4Zn2", "space_group": "C2/m", "property": "electric field gradients and quadrupole couplings", "method": {"name": "r²SCAN", "program": "dft", "known_error": "In our tests on 74 crystals, 83 quadrupole couplings of various elements lay typically 10% from the measured ones, and within 25% four times in five, though small ones can be far off."}, "notes": ["The gradients are for atoms at rest. Vzz is the tensor's principal value of largest size. A coupling is the size of eQVzz/h, for the isotope's tabulated quadrupole moment Q (Stone, IAEA, INDC(NDS)-0833, 2021). A site's number counts its element's sites in the structure's order."], "caution": "Some of these results are doubtful; see the notes after them.", "values": {"sites": {"Sc1": {"Vzz_1e21_V_per_m2": -2.53, "asymmetry": 0.27, "isotope": "45Sc", "quadrupole_coupling_size_MHz": 13.5, "highest_NQR_line_MHz": 2.86}, "Sc2": {"Vzz_1e21_V_per_m2": 1.1, "asymmetry": 0.84, "isotope": "45Sc", "quadrupole_coupling_size_MHz": 5.84, "highest_NQR_line_MHz": 1.16}, "Cu1": {"Vzz_1e21_V_per_m2": 5.76, "asymmetry": 0.32, "Vzz_axis": "towards a neighbouring Sc", "isotope": "63Cu", "quadrupole_coupling_size_MHz": 30.6, "highest_NQR_line_MHz": 15.6}, "Cu2": {"Vzz_1e21_V_per_m2": 5.6, "asymmetry": 0.5, "Vzz_axis": "towards a neighbouring Sc", "isotope": "63Cu", "quadrupole_coupling_size_MHz": 29.8, "highest_NQR_line_MHz": 15.5}, "Zn": {"Vzz_1e21_V_per_m2": 5.94, "asymmetry": 0.1, "isotope": "67Zn", "quadrupole_coupling_size_MHz": 17.5, "highest_NQR_line_MHz": 5.25}}}, "structure": {"cell": {"a": 8.78, "b": 4.182, "c": 7.974, "beta": 97.94}, "sites": [["Sc", "2a", 0, 0, 0], ["Sc", "4i", 0.3706, 0, 0.6154], ["Cu", "4i", 0.0699, 0, 0.6423], ["Cu", "4i", 0.2847, 0, 0.9224], ["Zn", "4i", 0.3042, 0, 0.2355]], "relaxed_in": "r²SCAN", "starting_structure": "a calculated one from the Alexandria database"}, "ground_state": {"method": "r²SCAN", "program": "dft", "energy_above_hull_meV_per_atom": 61, "magnetic_order": "none"}, "notes_on_the_results": {"notes": ["By Löwdin's projections, Cu1's d orbitals hold 9.72 electrons, and dxy + dx²−y² − (dxz + dyz)/2 − dz² is +0.01, with z along the axis of Vzz; Cu2's d orbitals hold 9.74 electrons, and dxy + dx²−y² − (dxz + dyz)/2 − dz² is +0.01, with z along the axis of Vzz. These counts move charge from anions to cations, so they compare only between sites with like neighbours, and to about 0.03 electron. A positive imbalance makes Vzz more positive, but uneven p orbitals, which aren't counted, often outweigh it.", "At Sc1, Sc2 and Zn, a coarser mesh of k-points may change the gradient by up to a quarter, or by 0.04 × 10²¹ V/m² where it is small.", "Where the asymmetry is near 1, Vzz's sign and axis say little."]}, "run_times": {"this_property": ["r²SCAN single point with electric field gradients, 2 runs (9 atoms): 36 s (1,296 k-points) and 2.3 min (2,880 k-points) on 16 vCPUs (Intel Xeon).", "r²SCAN single point (9 atoms, 640 k-points): 28 s on 16 vCPUs (Intel Xeon).", "Together these used 53 vCPU-minutes."]}}